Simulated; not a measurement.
{"formula": "BaSr2SnO5", "space_group": "Immm", "property": "relaxed structure and formation energy", "method": {"name": "r²SCAN", "program": "dft", "known_error": "On oxides and halides in our tests, it missed measured formation enthalpies by 0.07 eV per atom and volumes by 1% on average. Its competing phases and elements may have used any of our builds. Put on one zero, their energies agreed within 0.13 meV per atom in nine of ten, but about one magnetic run in fifty ended in another state."}, "notes": ["The values with spin–orbit coupling rest on a further run, with no atom moved. All the others leave it out.", "The hull is built from a list of measured and predicted phases of these elements, in the same method. Most of those were relaxed by a learned potential and then loosely by DFT, which in a few left the potential's cell as it was.", "A label such as O1 counts that element's sites, in the structure's order.", "The formation energy is relative to bcc Ba, fcc Sr (ferromagnetic in r²SCAN, unlike the real metal; the moments lower that metal by about 8 meV per Sr atom), grey Sn and O₂ molecules.", "Our list of phases has no other structure of this formula, so none was compared.", "The gap in r²SCAN is typically 20 to 30% too narrow, by our tests."], "caution": "Some of these results are doubtful; see the notes after them.", "structure": {"cell": {"a": 4.035, "b": 6.058, "c": 11.865}, "sites": [["Ba", "2a", 0, 0, 0], ["Sr", "4j", 0.5, 0, 0.2845], ["Sn", "2c", 0.5, 0.5, 0], ["O", "2d", 0.5, 0, 0.5], ["O", "8l", 0, 0.237, 0.3716]], "relaxed_in": "r²SCAN", "before_relaxation": {"source": "a calculated one from the Alexandria database", "space_group": "Immm", "cell": {"a": 4.092, "b": 6.125, "c": 11.98}, "sites": [["Ba", "2a", 0, 0, 0], ["Sr", "4j", 0.5, 0, 0.2846], ["Sn", "2c", 0.5, 0.5, 0], ["O", "2d", 0.5, 0, 0.5], ["O", "8l", 0, 0.2374, 0.3708]]}}, "values": {"formation_energy_eV_per_atom": -2.69, "energy_above_hull_meV_per_atom": 14, "cohesive_energy_eV_per_atom": 5.26, "band_gap_eV": 3.4, "gap_is_direct": false, "least_direct_gap_eV": 3.47, "density_g_per_cm3": 5.85, "volume_Å3_per_atom": 16.11, "magnetic_order": "none", "formation_energy_with_spin_orbit_eV_per_atom": -2.688, "band_gap_with_spin_orbit_eV": 3.4, "least_direct_gap_with_spin_orbit_eV": 3.47, "dimensions_of_bonding": 3, "is_polar": false, "nearest_neighbours_Å": {"Sn–O": 2.02, "Sr–O": 2.44, "Ba–O": 2.99}, "neighbours": {"Ba": "10 O (8 at 2.99 and 2 at 3.03 Å)", "Sr": "7 O (2 at 2.44, 1 at 2.56 and 4 at 2.68 Å)", "Sn": "6 O (2 at 2.02 and 4 at 2.09 Å) [SnO₆ octahedron, angles 87 to 93°]", "O1": "2 Sn at 2.02 Å (180° apart), 2 Sr at 2.56 Å and 2 Ba at 3.03 Å", "O2": "1 Sn at 2.09 Å, 3 Sr (1 at 2.44 and 2 at 2.68 Å) and 2 Ba at 2.99 Å"}, "shortest_distances_of_other_pairs_Å": {"Sr–Sn": 3.26, "Ba–Sn": 3.64, "Sr–Sr": 3.73, "Ba–Sr": 3.93}, "lowest_mixture_of_other_formulas": [{"formula": "Ba2SnO4", "space_group": "I4/mmm", "share_of_atoms": 0.389, "formation_energy_eV_per_atom": -2.612, "structure_is_from": "the Materials Project"}, {"formula": "Sr2SnO4", "space_group": "P4_2/ncm", "share_of_atoms": 0.389, "formation_energy_eV_per_atom": -2.642, "structure_is_from": "the Materials Project"}, {"formula": "SrO", "space_group": "Fm-3m", "share_of_atoms": 0.222, "formation_energy_eV_per_atom": -2.976, "structure_is_from": "the Materials Project"}], "energy_above_that_mixture_meV_per_atom": 14}, "notes_on_the_results": {"notes": ["A learned potential took the relaxation's first steps, and DFT finished it. Its relaxation looked for no distortion of lower symmetry, except any that an order of spins or orbitals brings. A separate calculation of its harmonic phonons, in the same method, gave an imaginary mode. That may mean that the crystal would distort at 0 K. These values are for the structure as given.", "Through its 10 O, Ba shares faces with 2 Ba, 4 Sr and 4 Sn, edges with 4 Sr, and corners with 2 Ba and 8 Sr. Through its 7 O, Sr shares faces with 2 Ba and 2 Sn, edges with 2 Ba and 6 Sr, and corners with 4 Ba, 1 Sr and 2 Sn. Through its 6 O, Sn shares faces with 4 Ba and 4 Sr, and corners with 4 Sr and 2 Sn (Sn–O–Sn 180°).", "No moments survive from a start with parallel spins.", "The band gap is indirect, from a point near k = (0.22, 0, 1) to Γ. The least direct gap lies at Γ. Here k is in the reciprocal axes of the conventional cell."]}, "run_times": {"relaxation_and_ground_state": ["The learned potential PET-MAD, first guess at the structure, which DFT may not use (9 atoms): 14 s on 4 vCPUs (AMD EPYC).", "r²SCAN single point, 3 runs (9 atoms): from 6 s (48 k-points) to 16 s (240 k-points) on 4 vCPUs (AMD EPYC), summing to 36 s.", "r²SCAN relaxation (9 atoms, 64 k-points, 5 steps): 14 s on 4 vCPUs (AMD EPYC).", "r²SCAN single point with band energies, 2 runs (9 atoms, 64 k-points): 8 s (bands at 26 k-points) and 15 s (bands at 91 k-points) on 4 vCPUs (AMD EPYC).", "r²SCAN+SOC single point with band energies (9 atoms, 48 k-points, bands at 10 k-points): 15 s on 4 vCPUs (AMD EPYC).", "Together these used 6.8 vCPU-minutes."]}}